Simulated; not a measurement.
{"formula": "BiVO4", "space_group": "I4_1/amd", "property": "point defect", "of": {"defect": "interstitial V"}, "method": {"name": "DD-RSH-CAM supercell at one k-point, with the atoms held where r²SCAN left them after a search in PBEsol, and corrected for its size", "program": "Our DFT code for the hybrid's energies, with VASP 6.6.1 for the search and the defect's orbitals, our DFT code for the band gap and the permittivities, and pydefect 0.10.1 for the correction", "known_error": "This sort of defect wasn't checked systematically, but donors' levels deeper than 0.1 eV were 0.4 eV from measured ones on average, and anion vacancies' 0.2 eV. Those checks against measurement, and any on this hybrid's levels in the notes, took its energies from VASP, and weren't repeated with our DFT code's, which are used here."}, "notes": ["Charges from +5 to +1 were calculated, in a supercell of 48 atoms whose images lie 9.7 Å apart. There, at one mean-value k-point, away from Γ, VASP relaxed 23 defect structures with PBEsol, and then, with r²SCAN, the best at each charge that the defect held. A relaxation stops, often at its first step in the second functional, once it is predicted to gain under 4 meV more in the first or 8 meV in the second, and that gain is counted. One that runs out of steps may have up to 50 meV left. The size correction (after Kumagai and Oba) uses a static permittivity of 49 to 52 by axis.", "Only its likeliest places were calculated, so a lower one may have been missed. Only the nearest neighbours are listed, so longer bonds may be left out.", "The remaining notes are on the crystal's structure and ground state.", "With spin–orbit coupling a gap in r²SCAN is usually too narrow, so it needn't be nearer the real one than the gap without."], "caution": "Some of these results are doubtful; see the notes after them.", "structure": {"origin_choice": 2, "cell": {"a": 7.303, "c": 6.441}, "sites": [["Bi", "4a", 0, 0.75, 0.125], ["V", "4b", 0, 0.25, 0.375], ["O", "16h", 0, 0.0689, 0.2059]], "relaxed_in": "r²SCAN", "starting_structure": "a measured one from the Crystallography Open Database"}, "values": {"host_band_gap_eV": 4.68, "stable_charges": [5, 4, 3, 1, 0], "further_charges_may_be_stable": true, "transition_levels": [{"charges": "+5/+4", "above_valence_band_eV": 0.84, "below_conduction_band_eV": 3.84}, {"charges": "+4/+3", "above_valence_band_eV": 1.71, "below_conduction_band_eV": 2.97}, {"charges": "+3/+1", "above_valence_band_eV": 2.78, "below_conduction_band_eV": 1.89}, {"charges": "+1/0", "above_valence_band_eV": null, "below_conduction_band_eV": null}]}, "ground_state": {"method": "r²SCAN", "program": "our DFT code", "energy_above_hull_meV_per_atom": 0, "magnetic_order": "none"}, "notes_on_the_results": {"notes": ["VASP then ran DD-RSH-CAM on five of the defect's structures and on the perfect cell, with the atoms held. Those are the states that were stable in r²SCAN or might become so, with any other spin that lay lowest in PBEsol but that neither of the two could hold, and the hybrid hasn't tested any other charge. The valence-band top is the perfect cell's highest level, moved by r²SCAN's step from its k-point to the true top, and the gap of 4.7 eV is DD-RSH-CAM's by our DFT code. These values leave out spin–orbit coupling, which narrows the ground state's gap by 0.20 eV. DD-RSH-CAM's share of exact exchange falls from 100% at short range to 19% at long range, which is the inverse of the crystal's electronic permittivity, and is half way between at 0.4 Å. Where a band edge is made of d levels whose shell isn't full, DD-RSH-CAM's gap can be far too wide: by 1 to 3 eV in the monoxides from MnO to NiO (Liu et al., 2020, J. Phys.: Condens. Matter 32, 015502). In our tests it is 0.7 eV too wide in TiO₂, whose shell is empty, and in LiCoO₂, whose cobalt has no moment, it is 6.5 eV where HSE06 gives 4.2. Our DFT code then ran each of VASP's DD-RSH-CAM supercells again, with its own PAW files, starting from VASP's spins, and sought no other spin. The hybrid's energies and forces, the potentials for its size corrections and the perfect cell's levels are all our DFT code's. VASP's runs give only the shapes and heights of the defect's orbitals, which decide whether a state counts, and the atoms' shares of the spin.", "As the Fermi level rises through the gap, the defect's charge goes from +5 to +4, then +3, then +1, then 0. (+5/+4) lies 0.84 eV above the valence-band top and 3.84 eV below the conduction-band bottom. (+4/+3) lies 1.71 eV above the valence-band top and 2.97 eV below the conduction-band bottom. (+3/+1) lies 2.78 eV above the valence-band top and 1.89 eV below the conduction-band bottom. It takes more than one electron at once (negative U), and there the charge +2 lies 0.44 eV higher. (+1/0) isn't settled: at a charge of 0, a further electron may well be held like the one before it, but this method can't show by how much. It isn't known whether the defect can turn negative.", "Counting from the valence-band top, the study from r²SCAN's energies, in HSE06's gap of 3.7 eV, has (+5/+4) at 1.46 eV; (+4/+3) at 1.75 eV; (+3/+2) at 2.32 eV; (+2/+1) at 3.21 eV; (+1/0) not settled. That puts (+5/+4) 2.28 eV, (+4/+3) 1.99 eV, (+3/+2) 1.42 eV and (+2/+1) 0.53 eV below HSE06's conduction-band bottom. That study's figures are by VASP.", "At a charge of +3, with two unpaired electrons and 96% of the atoms' spin on one V, it has 6 O at 1.99 to 2.06 Å. At a charge of +4, with one unpaired electron and 90% of the atoms' spin on one V, it has 6 O at 1.81 to 2.03 Å. At a charge of +1, with two unpaired electrons and 96% of the atoms' spin on three V, it has 6 O at 2.04 to 2.14 Å. At a charge of +5, it has 6 O at 1.78 to 2.09 Å, and 4 O atoms have moved 0.6 to 0.7 Å towards it.", "At a charge of +1, DD-RSH-CAM leaves a force of 3.2 eV/Å, net of any in the perfect cell, on an atom, so that state might gain up to some tenths of an eV by relaxing.", "Where V has a partly filled d or f shell, its levels are less sure, since its structures and spins come from semilocal functionals, and a hybrid too can misplace such a shell. At a charge of +5 the correction for the cell's size is 0.6 eV. It takes the charge as a point, and hasn't been tested here at so high a charge, so what rests on that state is less sure than usual.", "Another form of this crystal is 1 meV per atom lower, so this one may be unstable to a distortion that this supercell can't hold.", "The remaining notes are on the crystal's structure and ground state.", "Without spin–orbit coupling, a wide gap in r²SCAN of an oxide of Bi is typically within about 10% of the measured edge of absorption."]}, "run_times": {"this_property": ["Our DFT code, r²SCAN DFPT permittivity and Born charges with their ground state (12 atoms, 5×5×5 k-mesh, further k-points of its own for the field's response): 11 s on 16 vCPUs (AMD EPYC).", "Our DFT code, RPA@r²SCAN dielectric matrix at one q-point with its ground state (12 atoms, 4 k-points, 717 empty bands, 150 eV screening cutoff): 14 s on 16 vCPUs (AMD EPYC).", "Our DFT code, DD-RSH-CAM single point (12 atoms, 4×4×4 k-mesh): 27 s on 16 vCPUs (AMD EPYC).", "Our DFT code, DD-RSH-CAM's screened stand-in single point with band energies (12 atoms, 4×4×4 k-mesh, bands at 3 k-points): 51 s on 16 vCPUs (AMD EPYC).", "Our DFT code, r²SCAN single point (12 atoms, 4×4×4 k-mesh): 8 s on 4 vCPUs (AMD EPYC).", "Our DFT code, HSE06 single point with band energies (12 atoms, 4×4×4 k-mesh, bands at 3 k-points): 38 s on 16 vCPUs (AMD EPYC).", "Our DFT code, r²SCAN single point with band energies (12 atoms, 5×5×5 k-mesh, bands at 4 k-points): 7 s on 4 vCPUs (AMD EPYC).", "Our DFT code, r²SCAN DFPT Γ-point phonons, permittivity and Born charges with their ground state (12 atoms, 5×5×5 k-mesh, further k-points of its own for the field's response): 34 s on 16 vCPUs (AMD EPYC).", "pydefect, finite-size charge corrections, 39 runs: 2 to 4 s each on 4 vCPUs, summing to 99 s.", "Our DFT code, DD-RSH-CAM single point of a supercell, 6 runs (1 k-point): from 4.3 min (49 atoms) to 23 min (49 atoms, spin-polarised) on 4 vCPUs (Intel Xeon), summing to 78 min.", "Its runs, timed or not, include those on the perfect crystal, and the semilocal search for the defect's structures."]}}